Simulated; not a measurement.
{"formula": "KMgCoH6", "space_group": "P312", "property": "spin–orbit splittings at the band edges", "method": {"name": "r²SCAN with spin–orbit coupling", "program": "dft", "known_error": "In our tests on 11 semiconductors with no atom heavier than tellurium, r²SCAN's split-off energies were typically 5% under the measured ones (in Carrier and Wei, arXiv:cond-mat/0403409), while its gaps are usually too narrow, and its spin splittings have had only one test against measurement (Sakano et al., arXiv:1205.3005)."}, "notes": ["The bands, and so the gap, were made self-consistent with spin–orbit coupling, with no atom moved.", "Coordinates of k are in the reciprocal axes of the conventional cell.", "The remaining notes are on the crystal's structure and ground state.", "The gap in r²SCAN is typically 20 to 30% too narrow, by our tests."], "structure": {"cell": {"a": 4.62, "c": 5.619}, "sites": [["K", "1a", 0, 0, 0], ["Mg", "1d", "1/3", "2/3", 0.5], ["Co", "1f", "2/3", "1/3", 0.5], ["H", "6l", 0.4053, 0.0714, 0.6669]], "relaxed_in": "r²SCAN", "starting_structure": "a calculated one from the Alexandria database"}, "values": {"r²SCAN_gap_without_the_coupling_eV": 2.62, "r²SCAN_gap_with_the_coupling_eV": 2.56, "valence_top_at": "near k = (0.67, −0.33, 0.17)", "conduction_bottom_at": "near k = (0.67, −0.33, 0.42)", "valence_spin_splitting_meV": 97, "conduction_spin_splitting_meV": 12}, "ground_state": {"method": "r²SCAN", "program": "dft", "energy_above_hull_meV_per_atom": 0, "magnetic_order": "none"}, "notes_on_the_results": {"notes": ["Without the coupling, neither edge is a threefold level that lies clear of the other bands, so no split-off energy is given.", "Spins at the valence edge: the band's two branches lie 97 meV apart, with their spins along [0 0 1]. The edge is a valley away from the k-points at which time reversal makes them meet, so it has no linear coefficient. Of such points the band comes nearest to the edge at M, 70 meV lower, near which its branches part by 2αk, with α of 0.19 eV Å roughly along [0 1 0] and next to nothing across it.", "Spins at the conduction edge: the band's two branches lie 12 meV apart, with their spins along [0 0 1]. The edge is a valley away from the k-points at which time reversal makes them meet, so it has no linear coefficient."]}, "run_times": {"this_property": ["r²SCAN+SOC single point with band energies (9 atoms, 100 k-points, with a search for the band edges over many further k-points): 8 s on 16 vCPUs (AMD EPYC)."]}}